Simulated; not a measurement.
{"formula": "HfN", "space_group": "Fm-3m", "property": "relaxed structure and ground state", "method": {"name": "r²SCANh", "program": "dft", "in_general": "The crystal is relaxed with density functional theory in a plane-wave PAW code, using r²SCANh, a hybrid of r²SCAN with a tenth of exact exchange, with spin. DFT starts from a learned potential's guess (PET-MAD or PET-OMat) where that lies near the starting structure, and from the starting structure too where the guess goes far. A few collinear magnetic orders are tried wherever a moment survives, and the relaxation keeps the starting symmetry unless such an order lowers it. All this is at 0 K, for perfectly ordered crystals, without zero-point energy, spin–orbit coupling, a Hubbard U or long-range dispersion forces. Here r²SCAN relaxes each crystal first and searches its magnetic orders. r²SCANh then relaxes it again on a coarser k-mesh, and its energy is corrected to the usual mesh by the change that r²SCAN shows between the two. That leaves an error of about 2 meV per atom in an insulator, and up to 20 in a metal. Where both functionals give a crystal no moments and a gap of over 0.15 eV, and r²SCAN shows that the coarser mesh displaces its structure, that is corrected in the same way."}, "notes": ["r²SCANh began from r²SCAN's result, and ran on a coarser k-mesh. Its energy is corrected to the usual mesh by the change that r²SCAN shows between the two, which in a metal leaves it uncertain by 5 to 20 meV per atom."], "structure": {"cell": {"a": 4.519}, "sites": [["Hf", "4a", 0, 0, 0], ["N", "4b", 0.5, 0.5, 0.5]], "relaxed_in": "r²SCANh", "starting_structure": "a measured one from the Crystallography Open Database", "before_relaxation": {"space_group": "Fm-3m", "cell": {"a": 4.518}, "sites": [["Hf", "4a", 0, 0, 0], ["N", "4b", 0.5, 0.5, 0.5]]}}, "values": {"volume_Å3_per_atom": 11.54, "density_g_per_cm3": 13.85, "formation_energy_eV_per_atom": -1.878, "band_gap_eV": 0.0, "magnetic_order": "none"}, "measured": ["Measured at an unlisted temperature: a = 4.518 Å (Rudy, Metallurgical Transactions 1, 1249, 1970; COD 1539063). The relaxed volume is 0.1% larger."], "notes_on_the_results": {"notes": ["Relaxed HfN: space group Fm-3m, 2 atoms in the primitive cell, 11.54 Å³ per atom, 13.85 g/cm³", "Neighbours: Hf has 6 N at 2.26 Å and 12 Hf at 3.20 Å [HfN₆ octahedron]. N has 6 Hf at 2.26 Å.", "Formation energy: −1.878 eV per atom, from hcp Hf (space group P6_3/mmc) and N₂ molecules.", "Magnetism: no moments. No lower state with moments came from a search in r²SCAN. r²SCANh wasn't started with opposed spins, with which it often opens a gap in a salt whose d levels are partly filled. So such a state may lie lower.", "r²SCAN had relaxed the crystal to 11.58 Å³ per atom.", "Band gap (r²SCANh): none, so it is a metal."]}, "run_times": {"this_calculation": ["r²SCAN single point, 6 runs (2 atoms): from 2 s (12×12×12 k-mesh) to 10 s (13×13×13 k-mesh, spin-polarised, light settings) on 4 vCPUs (Intel Xeon), summing to 26 s.", "r²SCAN relaxation, 2 runs (2 atoms): 10 s (16×16×16 k-mesh, 4 steps) and 23 s (21×21×21 k-mesh, 2 steps) on 4 vCPUs (Intel Xeon).", "r²SCAN+U single point, 5 runs (2 atoms): from 2 s (7×7×7 k-mesh, spin-polarised) to 9 s (21×21×21 k-mesh, spin-polarised) on 4 vCPUs (AMD EPYC), summing to 19 s.", "r²SCANh relaxation (2 atoms, 12×12×12 k-mesh, 4 steps): 96 s on 16 vCPUs (Intel Xeon).", "Together these used 31 vCPU-minutes."]}}